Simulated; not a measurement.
{"formula": "MgIn2N2", "space_group": "R-3m", "property": "lattice thermal conductivity", "of": {"temperature_K": 300}, "method": {"name": "the phonons' Boltzmann equation with three-phonon, four-phonon and isotope scattering, and wave-like tunnelling between branches, on forces from r²SCAN", "program": "The DFT code, phono3py 4.13 and FourPhonon 1.3, with our own scripts for the force constants", "known_error": "In our test of r²SCAN near 300 K on 44 crystals that are bonded in three dimensions, it lay typically 13% above single crystals' measured values and 50% above polycrystals', and one in ten was off by a factor of 2."}, "notes": ["The crystal is taken as perfectly ordered, and any mixing of its elements on one kind of site, as in a solid solution, would usually lower the conductivity, and greatly if their masses differ widely.", "The conductivity is a mean over directions, for the perfect lattice as it is at 0 K, whether or not that survives to this temperature.", "The force constants were fitted to the forces in 114 randomly displaced supercells, with Born charges found by perturbation theory with r²SCAN.", "The strongest bonds set the cubic forces' share, which says little of a loosely held atom.", "The carriers' medians are weighted by the heat that each mode carries, and that of the free path needn't be the product of the other two. These medians follow whichever modes still carry the heat, so more scattering can raise them.", "Branches are counted from the lowest at each wavevector.", "The phonons' mesh has 2,601 wavevectors, and a listed mode's share of the heat is that of all its equivalent wavevectors together. The modes nearest Γ also stand for the longer waves that the mesh misses, so their shares, and those of the lowest frequencies, depend on the mesh.", "Tunnelling between branches is in the conductivity, and is left out of the shares of the heat and of the medians.", "The grains' walls are taken to scatter every phonon. The values by axis within one grain have the bulk crystal's tunnelling.", "Wavevectors q are in the reciprocal axes of the conventional cell."], "values": {"conductivity_W_per_m_K": 9.7, "conductivity_by_axis_W_per_m_K": {"a": 9.9, "b": 9.9, "c": 9.2}, "isotopically_pure_conductivity_W_per_m_K": 9.7, "conductivity_in_100_nm_grains_W_per_m_K": 6.0, "conductivity_by_axis_within_one_100_nm_grain_W_per_m_K": {"a": 7.0, "b": 7.0, "c": 3.9}, "frequency_below_which_heat_is_carried_in_100_nm_grains_cm-1": {"50%": 101, "90%": 170}, "percent_of_heat_by_the_lowest_three_branches_in_100_nm_grains": 58, "lattice_thermal_diffusivity_mm2_per_s": 4.1, "isochoric_heat_capacity_MJ_per_m3_K": 2.37, "heat_carriers": {"median_free_path_nm": 35, "median_speed_km_per_s": 2.8, "median_lifetime_ps": 12, "percent_of_heat_capacity_that_carries_half_the_heat": 1.3}, "frequency_below_which_heat_is_carried_cm-1": {"50%": 68, "90%": 154}, "percent_of_heat_by_frequency_cm-1": {"0 to 20": 5, "20 to 40": 21, "40 to 60": 17, "60 to 80": 12, "80 to 100": 10, "100 to 120": 11, "120 to 140": 8, "140 to 160": 7, "160 to 180": 3, "180 to 200": 1, "over 200": 5}, "percent_of_heat_by_branch": {"1": 16, "2": 30, "3": 25, "4": 10, "5": 13, "6": 2, "7 to 15": 5}, "modes_that_carry_the_most_heat": [{"branch": 3, "at": "q = (0, 0, 1/3)", "equivalent_wavevectors": 2, "frequency_cm-1": 31, "speed_km_per_s": 6.3, "lifetime_ps": 210, "percent_of_heat": 5.3}, {"branch": 2, "at": "q = (1/17, 0, 1/3)", "equivalent_wavevectors": 6, "frequency_cm-1": 31, "speed_km_per_s": 3.9, "lifetime_ps": 120, "percent_of_heat": 4.1}, {"branch": 3, "at": "q = (0, 1/17, 1/3)", "equivalent_wavevectors": 6, "frequency_cm-1": 45, "speed_km_per_s": 5.1, "lifetime_ps": 51, "percent_of_heat": 3.0}, {"branch": 3, "at": "q = (1/17, 0, 0)", "equivalent_wavevectors": 6, "frequency_cm-1": 39, "speed_km_per_s": 5.6, "lifetime_ps": 33, "percent_of_heat": 2.9}, {"branch": 1, "at": "q = (1/17, 0, 0)", "equivalent_wavevectors": 6, "frequency_cm-1": 18, "speed_km_per_s": 2.7, "lifetime_ps": 110, "percent_of_heat": 2.1}, {"branch": 2, "at": "q = (0, 1/17, 1/3)", "equivalent_wavevectors": 6, "frequency_cm-1": 31, "speed_km_per_s": 4.0, "lifetime_ps": 57, "percent_of_heat": 2.1}, {"branch": 1, "at": "q = (0, 0, 1/3)", "equivalent_wavevectors": 2, "frequency_cm-1": 13, "speed_km_per_s": 2.6, "lifetime_ps": 320, "percent_of_heat": 1.4}, {"branch": 2, "at": "q = (0, 0, 1/3)", "equivalent_wavevectors": 2, "frequency_cm-1": 13, "speed_km_per_s": 2.6, "lifetime_ps": 320, "percent_of_heat": 1.4}], "heat_capacity_weighted_anharmonic_linewidth_percent_of_frequency": 2.8, "cubic_forces_at_classical_thermal_displacements_percent_of_harmonic": 17, "four_phonon_percent_of_heat_carrying_phonons_scattering": 7, "tunnelling_percent_of_conductivity": 2}, "structure": {"cell": {"a": 3.305, "c": 23.084}, "sites": [["Mg", "3a", 0, 0, 0], ["In", "6c", 0, 0, 0.4391], ["N", "6c", 0, 0, 0.2769]], "relaxed_in": "r²SCAN", "starting_structure": "a calculated one from the Alexandria database"}, "ground_state": {"method": "r²SCAN", "program": "dft", "energy_above_hull_meV_per_atom": 12, "magnetic_order": "none"}, "notes_on_the_results": {"notes": ["The conductivity would be 8% higher without four-phonon scattering, and 1% lower in the relaxation-time approximation.", "Our own correction for the longest sound waves, which phono3py's mesh samples poorly, gives 10% of the conductivity.", "By the fitted force constants, the lowest optical mode at Γ is 78 cm⁻¹, moving the atoms mostly perpendicular to c, with 94% of its kinetic energy on In; and the lowest mode of the waves that double the cell, at q = (0, 0, 3/2), is 43 cm⁻¹, moving the atoms mostly perpendicular to c, with 82% of its kinetic energy on In.", "A separate calculation of its harmonic spectrum, by frozen waves, found no imaginary mode at its own wavevectors.", "The remaining notes are on the crystal's structure and ground state.", "At its size, the gap in r²SCAN is typically 20 to 40% too narrow, by our tests, and can be under half the real one."]}, "run_times": {"this_property": ["Drawing of randomly displaced supercells: 2 s on 4 vCPUs (Intel Xeon).", "r²SCAN single point, 114 runs: from 6 s (20 atoms, 30 k-points) to 38 s (30 atoms, 12 k-points) on 4 vCPUs, summing to 25 min.", "r²SCAN single point, 4 runs (30 atoms, 36 k-points): 10 to 15 s each on 16 vCPUs, summing to 49 s.", "r²SCAN DFPT permittivity and Born charges with their ground state (5 atoms, 675 k-points, further k-points of its own for the field's response): 13 s on 16 vCPUs (AMD EPYC).", "phono3py and FourPhonon, phonon Boltzmann transport with three-phonon scattering and randomly sampled four-phonon processes, after a fit of force constants to given forces (5 atoms, 2,601 three-phonon q-points): 3.1 min on 16 vCPUs (Intel Xeon).", "Together these used 2.8 vCPU-hours."]}}